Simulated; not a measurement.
{"formula": "Ba3AgTa2O9", "space_group": "C2/m", "property": "effective masses", "method": {"name": "r²SCAN without spin–orbit coupling or phonons, as the bare bands' conductivity masses, averaged over each edge's carriers at 300 K", "program": "The DFT code and BoltzTraP2 26.3.1", "known_error": "We have no test on magnets, whose masses depend strongly on the functional."}, "notes": ["A carrier's mass is the harmonic mean over directions.", "The distance to the next band is the least at one k-point, among the states within 0.1 eV of the edge.", "The moments are held in their order, which a real crystal may have lost at 300 K. Another order, even of nearly the same energy, can halve or double a heavy mass.", "The remaining notes are on the crystal's structure and ground state.", "r²SCAN can choose the wrong magnetic order, or give one to a crystal that really has none."], "caution": "Some of these results are doubtful; see the notes after them.", "structure": {"cell": {"a": 10.081, "b": 5.922, "c": 7.281, "beta": 92.61}, "sites": [["Ag", "2a", 0, 0, 0], ["Ba", "2c", 0, 0, 0.5], ["Ba", "4i", 0.3351, 0, 0.8398], ["Ta", "4i", 0.3296, 0, 0.3326], ["O", "2d", 0, 0.5, 0.5], ["O", "4f", 0.25, 0.25, 0.5], ["O", "4i", 0.1622, 0, 0.1908], ["O", "8j", 0.0992, 0.2676, 0.8145]], "relaxed_in": "r²SCAN", "starting_structure": "a calculated one from the Alexandria database"}, "values": {"electron_mass_mₑ": 2.1, "electron_masses_by_direction_mₑ": {"along b": 1.4, "at 20° from [10−1]": 1.6, "along [101]": 9.2}, "electron_density_of_states_mass_mₑ": 3.2, "effective_density_of_conduction_states_at_300_K_per_cm3": 1.4e+20, "distance_to_the_next_conduction_band_of_its_spin_eV": 2.76, "hole_mass_mₑ": 0.9, "hole_masses_by_direction_mₑ": {"along b": 0.57, "at 18° from [10−1]": 0.63, "along [101]": 46}, "hole_density_of_states_mass_mₑ": 2.7, "effective_density_of_valence_states_at_300_K_per_cm3": 1.1e+20, "distance_to_the_next_valence_band_of_its_spin_eV": 0.05}, "ground_state": {"method": "r²SCAN", "program": "dft", "energy_above_hull_meV_per_atom": 22, "magnetic_order": "antiferromagnetic"}, "notes_on_the_results": {"notes": ["The gap of these bands, 0.53 eV, is well under HSE06's, 1.87, so their edges may be other states than the real ones, or have other shapes.", "The magnetic cell is twice as large as the crystal's primitive cell. That folds the bands, so the next band can be the same one, brought from another wavevector.", "The remaining notes are on the crystal's structure and ground state.", "The crystal's relaxation began in space group P-3m1 with 15 atoms in the primitive cell, and didn't keep that symmetry.", "Without a U, the gap in r²SCAN of a compound with moments on an open d shell can be several times too narrow."]}, "run_times": {"this_property": ["r²SCAN single point with band energies, 6 runs (30 atoms, 108 k-points, spin-polarised): from 26 s (bands at 2 k-points) to 1.9 min (bands at 320 k-points) on 16 vCPUs (AMD EPYC), summing to 7.8 min.", "BoltzTraP2, band interpolation and Boltzmann transport (30 atoms, 8 bands, 546 irreducible k-points): 6 s on 4 vCPUs (AMD EPYC).", "Together these used 2.1 vCPU-hours."]}}